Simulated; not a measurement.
{"formula": "Al2Te5", "space_group": "C2/m", "property": "vacancy", "of": {"defect": "Te vacancy", "site": ["Te", "4i", 0.4116, 0, 0.1242], "charge": 0}, "method": {"name": "r²SCAN+rVV10 supercell, relaxed in a fixed cell", "program": "dft", "known_error": "In 25 pure metals the vacancy's energy was 0.3 eV from the measured one on average and up to 1.1 eV off, and five vacancies other than O's in compounds with a gap were 0.2 to 1.1 eV too low; no alloy or metallic compound was checked, and of magnetic compounds only two oxides, whose O vacancies were 0.3 and 0.9 eV too high."}, "notes": ["It is in a supercell of 63 atoms that repeats every 11.1 Å.", "In the compound the chemical potential of Te is at most its element's, and wherever it is lower, the vacancy costs less by as much.", "Only the neutral defect was calculated, though in a crystal with a gap a charged one may cost less.", "An element's sites are numbered in the order in which the structure lists them.", "The values leave out spin–orbit coupling.", "The remaining notes are on the crystal's structure and ground state.", "Without spin–orbit coupling, a narrow gap in r²SCAN+rVV10 of a compound of Sb, Te, Hg or Tl can be too wide as well as too narrow."], "values": {"formation_energy_with_its_atom_put_in_its_element_eV": 1.25, "the_same_with_no_atom_moved_eV": 2.36, "element_as": "trigonal Te (space group P3_121)", "change_of_net_moment_muB": 0.0}, "structure": {"cell": {"a": 13.705, "b": 4.168, "c": 9.945, "beta": 126.79}, "sites": [["Al", "4i", 0.3726, 0, 0.5972], ["Te", "2a", 0, 0, 0], ["Te", "4i", 0.182, 0, 0.607], ["Te", "4i", 0.4116, 0, 0.1242]], "relaxed_in": "r²SCAN+rVV10", "starting_structure": "a calculated one from the Materials Project"}, "ground_state": {"method": "r²SCAN+rVV10", "program": "dft", "energy_above_hull_meV_per_atom": 0, "magnetic_order": "none"}, "notes_on_the_results": {"notes": ["Of the sites that DFT relaxed, the cheapest is Te3.", "Relaxing moves the nearest atoms: 1 Al by 0.11 Å inwards; 2 Te by between 0.80 Å inwards and 0.10 Å outwards. The only distance that shortens by 0.4 Å or more, to under 3.6 Å, is Al–Te, from 3.88 to 2.66 Å.", "The crystal's gap in r²SCAN+rVV10 is 1.17 eV, and the vacancy leaves no level deep in it, and no free electrons or holes. Its filled levels lie in the valence band or near it, so any electrons that it frees lie that low, which doesn't rule out a deep donor.", "A learned potential (PET-OMat) gave DFT its first guesses. It also pushed the atoms around this vacancy to look for other minima, and the lowest that it reached in that way led DFT to the form that counts. Such a search can miss a still lower one. Also relaxed: Te3 from its first guess, 0.15 eV higher (its largest move is Al's 0.83 Å and its shortest new contact is Al–Te at 2.89 Å); Te1, 0.27 eV higher (its largest move is Te's 0.34 Å). A further site was relaxed only with that potential, which puts Te2 higher, though it can misrank them."]}, "run_times": {"this_property": ["The learned potential PET-OMat, relaxations of a supercell with a vacancy (62 atoms, 3 defect positions): 49 s on 16 vCPUs (AMD EPYC).", "r²SCAN+rVV10 relaxation in a fixed cell, 8 runs (6 k-points): from 39 s (62 atoms, spin-polarised, 4 steps) to 75 s (62 atoms, 6 steps) on 16 vCPUs (AMD EPYC), summing to 7.6 min.", "r²SCAN+rVV10 single point, 13 runs (62 atoms): from 27 s (6 k-points) to 60 s (6 k-points, spin-polarised) on 16 vCPUs (AMD EPYC), summing to 9.5 min.", "r²SCAN+rVV10 single point, 2 runs (7 atoms): 10 s (54 k-points) and 11 s (81 k-points) on 4 vCPUs (AMD EPYC).", "Together these used 4.8 vCPU-hours.", "Its runs, timed or not, include those on the perfect crystal, but not any shared ones behind its element's energy."]}}